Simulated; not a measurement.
{"formula": "Ni3Pt2", "space_group": "P-1", "property": "magnetocrystalline anisotropy and orbital moments", "method": {"name": "r²SCAN with spin–orbit coupling, in the projected form, by second variation, summed by tetrahedra, without the spins' canting", "program": "dft", "known_error": "On 20 ferromagnetic metals in our tests, given their measured structures and orders, it had the measured easy direction for 16 and the anisotropy constant within a factor of two for 10, but another order can reverse its sign. r²SCAN has no unique form for spins that can tilt. On 60 random magnets with small cells, in the DFT code but with smearing, older PAW data and coarser k-meshes, the spin–orbit part in its multicollinear form, which we trust less, differed from the projected form's by a median of 21%, and had the other sign for 6."}, "notes": ["The anisotropy field is 2K/M, the magnetic hardness is √(K/μ₀M²), and the bound on the energy product is for a coercivity as large as that field.", "With so heavy an element, second variation can be a third off a self-consistent result.", "The anisotropy is for 0 K, and includes the dipolar energy. We haven't tested the orbital moments against measurements.", "An element's sites are numbered as they come in the structure.", "The remaining notes are on the crystal's structure and ground state.", "r²SCAN can give a metal moments that are too large, or that the real one lacks, and can choose the wrong order."], "values": {"anisotropy_constant_MJ_per_m3": 0.74, "anisotropy_energy_meV_per_magnetic_atom": 0.098, "easy_axis": "[−0.97 −0.35 1]", "hard_axis": "[−0.90 1 −0.22]", "direction_is_clear_of_the_k_point_error": true, "anisotropy_field_T": 3.1, "magnetic_hardness_parameter": 1.63, "bound_on_the_energy_product_kJ_per_m3": 70, "spin_magnetisation_T": 0.59, "orbital_moments_μB": {"spins along [−0.97 −0.35 1]": {"Ni1": 0.033, "Ni2": 0.027, "Ni3": 0.037, "Pt1": 0.097, "Pt2": 0.076}, "spins along [1 0.93 0.76]": {"Ni1": 0.024, "Ni2": 0.026, "Ni3": 0.048, "Pt1": 0.095, "Pt2": 0.076}}}, "structure": {"cell": {"a": 4.533, "b": 5.306, "c": 5.814, "alpha": 103.12, "beta": 96.97, "gamma": 107.3}, "sites": [["Ni", "2i", 0.1039, 0.4534, 0.2135], ["Ni", "2i", 0.2972, 0.8349, 0.5958], ["Ni", "2i", 0.3041, 0.3597, 0.5976], ["Pt", "2i", 0.1014, 0.9562, 0.2239], ["Pt", "2i", 0.4862, 0.7415, 0.9961]], "relaxed_in": "r²SCAN", "starting_structure": "a calculated one from the Alexandria database"}, "ground_state": {"method": "r²SCAN", "program": "dft", "energy_above_hull_meV_per_atom": 39, "magnetic_order": "ferromagnetic"}, "notes_on_the_results": {"notes": ["Spin–orbit coupling is added to the collinear state by second variation. In r²SCAN the spin moments within atomic spheres are Ni1 0.95, Ni2 0.94, Ni3 0.96, Pt1 0.32, Pt2 0.31 μB. The magnetic atoms are taken to be those of Ni1, Ni2 and Ni3.", "The easiest direction is [−0.97 −0.35 1]. Spins along [1 0.93 0.76] cost 0.098 meV per magnetic atom more, and along [−0.90 1 −0.22], the hardest, 0.368. The barrier between the first two is K = 0.74 MJ/m³, to within about 0.15 from the k-points and how they are summed.", "In meV per magnetic atom, the energy along [1 0.93 0.76] less that along [−0.97 −0.35 1] is made of +0.058 from spin–orbit coupling in second variation with smearing, +0.039 from removing the smearing and +0.001 from the dipolar fields between the atoms (without a sample's shape). Half the change in each element's spin–orbit energy is Ni +0.036, Pt −0.002. That splits what two elements cause together equally between them, and would add up to the first part if second order were exact. Here the shares add up to +0.034, which is far from it, so they are at best a rough guide to which element causes the anisotropy.", "Orbital moments are means over a site's atoms, projected on orthogonalised (Löwdin) atomic orbitals, in second variation, and positive where parallel to the atom's spin.", "The dipolar part is summed over the spin density of the run without spin–orbit coupling. It leaves out each atom's field on itself, taking an atom to be all the points that lie nearest to it.", "In its projected form, r²SCAN sees the spin density only along the direction that is being tested, so a tilt of the spins away from that direction has no exchange field. Symmetry lets the spins cant when they lie along some of these directions. The projected form leaves out the energy of that canting, which can exceed the whole anisotropy, and reverse its sign.", "The finest k-mesh has 9,072 points. The directions' energies are summed on it by tetrahedra, which have no smearing but converge more slowly with the k-mesh. The density, the spin and orbital moments and the elements' shares have a Gaussian smearing of 0.1 eV. The PAW data and the cutoff, of 627 eV, are the defaults of the DFT code."]}, "run_times": {"this_property": ["r²SCAN single point (10 atoms, 336 k-points, spin-polarised): 4.1 min on 8 vCPUs (Intel Xeon).", "NumPy and SciPy, dipolar sum over the spin density: 8 s on 8 vCPUs (Intel Xeon).", "r²SCAN single point with force-theorem magnetic anisotropy, continued from the converged state, 2 runs (10 atoms, 336 k-points, spin-polarised): 60 min (9,072-point k-mesh for the non-self-consistent bands) and 81 min (2,688-point k-mesh for the non-self-consistent bands) on 8 vCPUs (Intel Xeon).", "Together these used 19 vCPU-hours."]}}